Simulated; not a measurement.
{"formula": "Na2CdPaS4", "space_group": "P2/m", "property": "relaxed structure and formation energy", "method": {"name": "r²SCAN", "program": "dft", "known_error": "On compounds of Pa to Cm in our tests, with or without rVV10, it missed over 50 measured formation enthalpies by 0.07 to 0.08 eV per atom and 147 volumes by 2.2% on average. Its competing phases and elements may have used any of our builds. Put on one zero, their energies agreed within 0.13 meV per atom in nine of ten, but about one magnetic run in fifty ended in another state."}, "notes": ["A learned potential took the relaxation's first steps, and DFT finished it. No distortion of lower symmetry was looked for, except any that an order of spins or orbitals brings, so the crystal may be unstable against one.", "In our tests the cohesive energies of Th to Cm missed by up to 1 eV per atom.", "A label such as Na1 counts that element's sites, in the structure's order.", "The formation energy is relative to bcc Na, hcp Cd, tetragonal Pa and orthorhombic S₈.", "A partly filled 5f shell has several states in r²SCAN, and a calculation can end in one that is up to 0.1 eV per atom above the lowest, with another gap and another ranking of the magnetic orders.", "The moments on protactinium are the spins alone, without the orbital moment, which opposes the spin and is usually as large or larger. The real moments on protactinium, and their order, may be quite different, or they may vanish.", "Protactinium has no stable isotope, so this crystal is radioactive.", "Its gap is called direct or indirect in the zone of the magnetic cell, which is twice as large as the crystal's primitive cell and folds its bands. r²SCAN puts the filled 5f levels of protactinium too high and the empty ones too low, so the real gap may be much wider than r²SCAN's.", "r²SCAN can choose the wrong magnetic order, or give one to a crystal that really has none."], "caution": "Some of these results are doubtful; see the notes after them.", "values": {"formation_energy_eV_per_atom": -1.484, "cohesive_energy_eV_per_atom": 4.16, "band_gap_eV": 0.7, "gap_is_direct": false, "least_direct_gap_eV": 0.73, "density_g_per_cm3": 4.73, "volume_Å3_per_atom": 22.71, "magnetic_order": "antiferromagnetic", "kind_of_order_is_decided_in_this_method": false, "net_moment_μB_per_formula_unit": 0.0, "dimensions_of_bonding": 3, "is_polar": false, "nearest_neighbours_Å": {"Pa–S": 2.73, "Cd–S": 2.74, "Na–S": 2.84}, "neighbours": {"Na1": "6 S (4 at 2.91 and 2 at 2.94 Å) [NaS₆ octahedron, angles 86 to 94°]", "Na2": "6 S (2 at 2.84 and 4 at 2.94 Å) [NaS₆ octahedron, angles 85 to 95°]", "Cd": "6 S (4 at 2.74 and 2 at 2.83 Å) [CdS₆ octahedron, angles 85 to 95°]", "Pa": "6 S (2 at 2.73 and 4 at 2.76 Å) [PaS₆ octahedron, angles 87 to 93°]", "S1": "1 Pa at 2.73 Å, 2 Cd at 2.74 Å and 3 Na at 2.94 Å", "S2": "2 Pa at 2.76 Å, 1 Cd at 2.83 Å and 3 Na (1 at 2.84 and 2 at 2.91 Å)"}, "shortest_distances_of_other_pairs_Å": {"Na–Na": 3.94, "Cd–Pa": 3.94, "Na–Cd": 4.0, "Na–Pa": 4.0}}, "structure": {"cell": {"a": 6.777, "b": 4.02, "c": 7.076, "beta": 109.53}, "sites": [["Na", "1a", 0, 0, 0], ["Na", "1e", 0.5, 0.5, 0], ["Cd", "1f", 0, 0.5, 0.5], ["Pa", "1g", 0.5, 0, 0.5], ["S", "2m", 0.2412, 0, 0.7236], ["S", "2n", 0.2632, 0.5, 0.2631]], "relaxed_in": "r²SCAN", "before_relaxation": {"source": "a calculated one from the Alexandria database", "space_group": "P2/m", "cell": {"a": 6.817, "b": 3.977, "c": 7.157, "beta": 109.53}, "sites": [["Na", "1a", 0, 0, 0], ["Na", "1e", 0.5, 0.5, 0], ["Cd", "1f", 0, 0.5, 0.5], ["Pa", "1g", 0.5, 0, 0.5], ["S", "2m", 0.2433, 0, 0.7216], ["S", "2n", 0.2658, 0.5, 0.2638]]}}, "notes_on_the_results": {"notes": ["The lowest orders that were compared lie within 1 meV per magnetic atom of each other, so in this method the crystal would order only below about 10 K, if at all, unless other pairs of spins couple more strongly.", "Through its 6 S, Na1 shares edges with 6 Na, 4 Cd and 2 Pa, and corners with 6 Pa. Through its 6 S, Na2 shares edges with 6 Na, 2 Cd and 4 Pa, and corners with 6 Cd. Through its 6 S, Cd shares edges with 6 Na, 2 Cd and 4 Pa, and corners with 6 Na. Through its 6 S, Pa shares edges with 6 Na, 4 Cd and 2 Pa, and corners with 6 Na.", "No energy above the hull was calculated in this method.", "The magnetic order is undecided, since the lowest states are too close to rank with confidence.", "The gap depends on the order: in r²SCAN and on the same k-points, another state, with a net moment of 1.0 μB per formula unit, has a gap that is 0.19 eV narrower.", "The f electrons can settle in several states here, and a plain start needn't reach the lowest. So after a first relaxation and search of the magnetic orders, the DFT code searched for it, on coarse settings and with no symmetry imposed. The r²SCAN structure and order were then found again, starting from that search's orbitals. A lower state may still exist, as in a larger cell. Each search of the orbitals was also tried with a negligible U, of 10⁻⁶ eV, which can change where it ends. The crystal isn't compared with competing phases, since their orbitals weren't searched in that way. The ground state wasn't run with spin–orbit coupling, since such a run can't be started from chosen orbitals here."]}, "run_times": {"relaxation_and_ground_state": ["The learned potential PET-MAD, first guess at the structure, which DFT may not use (8 atoms): 12 s on 4 vCPUs (AMD EPYC).", "r²SCAN single point, 2 runs (8 atoms): 19 s (250 k-points, light settings) and 21 s (54 k-points, spin-polarised) on 4 vCPUs (Intel Xeon).", "r²SCAN relaxation (8 atoms, 240 k-points, spin-polarised, 7 steps): 90 s on 16 vCPUs (Intel Xeon).", "r²SCAN relaxation (8 atoms, 96 k-points, spin-polarised, 7 steps): 4.3 min on 4 vCPUs (Intel Xeon).", "r²SCAN single point, 17 runs (spin-polarised): from 15 s (8 atoms, 250 k-points, light settings) to 3.4 min (32 atoms, 64 k-points, light settings) on 16 vCPUs (Intel Xeon), summing to 13 min.", "r²SCAN single point (8 atoms, 96 k-points, spin-polarised): 10 s on 8 vCPUs (Intel Xeon).", "r²SCAN single point, 20 runs: from 15 s (8 atoms, 96 k-points, light settings) to 9.5 min (16 atoms, 120 k-points, spin-polarised) on 4 vCPUs (Intel Xeon), summing to 32 min.", "r²SCAN search for the lowest filling of the orbitals, 2 runs (8 atoms, 18 k-points, spin-polarised, light settings): 8 to 18 s each on 8 vCPUs.", "r²SCAN search for the lowest filling of the orbitals, 4 runs (spin-polarised, light settings): from 41 s (8 atoms, 18 k-points) to 3.9 min (16 atoms, 8 k-points) on 4 vCPUs (Intel Xeon), summing to 7.1 min.", "r²SCAN single point with band energies, 2 runs (16 atoms, 120 k-points, spin-polarised): 2.5 min (bands at 10 k-points) and 13 min (bands at 127 k-points) on 4 vCPUs (Intel Xeon).", "Together these used 8.0 vCPU-hours."]}}